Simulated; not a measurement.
{"formula": "Ir2NiGa", "space_group": "P4/mmm", "property": "plasma frequency and Fermi velocity", "method": {"name": "r²SCAN", "program": "The DFT code and BoltzTraP2 26.3.1", "known_error": "In our tests on 28 metals, its plasma frequencies missed the measured ones by 13% in the median and were mostly too high, most of all in the magnets Fe and FeSn, at 1.7 and 2.6 times the measured."}, "notes": ["BoltzTraP2 interpolated the bands from 195 irreducible k-points. The sums over the Fermi surface are at 300 K, without spin–orbit coupling. The plasma frequency is Drude's, unscreened. All electrons are taken to have one mean free path λ, which isn't calculated. Correlations that make electrons heavier are left out.", "These are the figures of the magnetic order that is given, and can change much with that order."], "caution": "The crystal's structure or ground state is in some doubt; see the notes after the results.", "values": {"plasma_frequency_eV": 3.71, "rms_fermi_velocity_1e5_m_per_s": 3.51, "resistivity_times_mean_free_path_1e-16_ohm_m2": 14.7, "lowest_plasma_frequency_eV": 3.35, "highest_plasma_frequency_eV": 4.34, "resistivity_times_mean_free_path_along_best_axis_1e-16_ohm_m2": 10.3, "resistivity_times_mean_free_path_along_worst_axis_1e-16_ohm_m2": 18.7}, "structure": {"cell": {"a": 4.2, "c": 2.974}, "sites": [["Ir", "2e", 0, 0.5, 0.5], ["Ni", "1a", 0, 0, 0], ["Ga", "1c", 0.5, 0.5, 0]], "relaxed_in": "r²SCAN", "starting_structure": "a calculated one from the Alexandria database"}, "ground_state": {"method": "r²SCAN", "program": "dft", "energy_above_hull_meV_per_atom": 18, "magnetic_order": "antiferromagnetic"}, "notes_on_the_results": {"notes": ["The plasma frequency is 3.35 eV in the ab plane and 4.34 along c, with a root mean square of 3.71. On their own k-mesh, these sums have 0.56 states per eV and atom at the Fermi level.", "The resistivity times λ is 18.7 × 10⁻¹⁶ Ω m² in the ab plane and 10.3 along c, with a harmonic mean of 14.7.", "The remaining notes are on the crystal's structure and ground state.", "Only some starts reach its moments, and DFT often gives such a metal moments that the real one lacks, so this one's may not be real."]}, "run_times": {"this_property": ["r²SCAN single point with band energies, 3 runs (8 atoms, 792 k-points, spin-polarised): from 12 s (bands at 90 k-points) to 20 s (bands at 320 k-points) on 16 vCPUs (AMD EPYC), summing to 46 s.", "BoltzTraP2, band interpolation and Boltzmann transport, 2 runs (8 atoms, 14 bands): 9 s (90 irreducible k-points) and 9 s (195 irreducible k-points) on 4 vCPUs (Intel Xeon).", "Together these used 13 vCPU-minutes."]}}